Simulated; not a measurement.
{"formula": "CdSb2O6", "space_group": "P-31m", "property": "orbital make-up of the electronic states", "method": {"name": "r²SCAN, with Löwdin's projections of the states", "program": "our DFT code", "known_error": "In our tests on 61 crystals, our DFT code and VASP agreed within 0.05 eV on a centre and 1 point on a share nine times in ten, but another choice of orbitals often changes a share by 10 to 60% of itself, and typically moves a centre by 0.1 eV, or by 0.3 for an early metal's d and 0.7 for a metal's p."}, "notes": ["Our DFT code projects the states on free atoms' orbitals, made orthogonal by Löwdin's method, and our own script averages over energy, so counts and shares are approximate.", "A shell's centre is the mean energy of the middle 80% of its filled states, over all its element's atoms, and its marks are the means around their 10% and 90% points. Its count includes its share of the bonds, so a formally empty shell has one too.", "What a shell has below the lowest energy that is counted, as in the 2s bands of N, O and F, is left out, so its count can be short.", "In our tests against measurement (in arXiv:1505.05245 and arXiv:2007.11150), r²SCAN put the d states of Zn and Cd 1.6 to 3.2 eV too high.", "Energies are from the valence-band top, and states are counted down to −12 eV, or −17 for Cd 4d and Sb 5s. A shell may have gaps between its marks, so its centre is a mean and needn't be a level. Weight in a distant band can pull a mark far out, and the centre too.", "The shares of the highest filled and the lowest empty state are means over any states that are degenerate with them. Those within 0.3 eV can differ, since a flatter band nearby can outweigh that state.", "These states are calculated without spin–orbit coupling, which would split Sb 5p.", "The remaining notes are on the crystal's structure and ground state.", "The gap of an oxide of Zn, Cd, In or tetravalent Sn in r²SCAN is often half the real one."], "caution": "Some of these results are doubtful; see the notes after them.", "values": {"filled_shells": {"Cd 4d": {"electrons_per_atom": 10.0, "centre_eV": -5.56, "lower_mark_eV": -6.1, "upper_mark_eV": -3.8}, "Sb 5s": {"electrons_per_atom": 0.7, "centre_eV": -7.65, "lower_mark_eV": -8.7, "upper_mark_eV": -5.8}, "Sb 5p": {"electrons_per_atom": 1.1, "centre_eV": -4.09, "lower_mark_eV": -5.6, "upper_mark_eV": -2.4}, "O 2p": {"electrons_per_atom": 5.1, "centre_eV": -2.09, "lower_mark_eV": -5.7, "upper_mark_eV": -0.3}}, "shares_within_0.3_eV_of_the_valence_band_top_percent": {"O 2p": 95, "Cd 4d": 3, "the rest": 2}, "shares_within_0.3_eV_of_the_conduction_band_bottom_percent": {"Sb 5s": 31, "O 2p": 14, "the rest": 55}, "shares_of_the_highest_filled_state_percent": {"O 2p": 98, "Cd 4d": 1, "the rest": 1}, "shares_of_the_lowest_empty_state_percent": {"Sb 5s": 31, "O 2p": 10, "the rest": 59}}, "structure": {"cell": {"a": 5.26, "c": 4.827}, "sites": [["Cd", "1a", 0, 0, 0], ["Sb", "2d", "1/3", "2/3", 0.5], ["O", "6k", 0.3657, 0, 0.2764]], "relaxed_in": "r²SCAN", "starting_structure": "a calculated one from the Materials Project"}, "ground_state": {"method": "r²SCAN", "program": "our DFT code", "energy_above_hull_meV_per_atom": 0, "magnetic_order": "none"}, "notes_on_the_results": {"notes": ["The rest of the states lies in shells that aren't named, such as most elements' outer s, or in no orbital, as between the atoms. At the conduction-band bottom it is so large that the named shells are a poor description. Most metals' empty p shells aren't projected on, so their neighbours' counts and shares take in part of that weight."]}, "run_times": {"this_property": ["Our DFT code, r²SCAN single point with density of states (9 atoms, 180 k-points, 12×12×12 k-mesh for the density of states): 16 s on 16 vCPUs (Intel Xeon)."]}}